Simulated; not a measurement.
{"formula": "VCoRuRh", "space_group": "Pmmm", "property": "Mössbauer parameters", "of": {"nucleus": "99Ru"}, "method": {"name": "r²SCAN", "program": "dft", "known_error": "In our tests its isomer shifts missed 11 measured ones by 0.06 mm/s on average, of a range of 1.9."}, "notes": ["The parameters are for atoms at rest. Velocities are for the γ ray of 89.4 keV. The coupling is eQVzz, for the excited level's tabulated quadrupole moment Q of +231 mb (Stone, IAEA, INDC(NDS)-0833, 2021).", "The hyperfine field rests on the calculated magnetic order, leaves out its orbital and dipolar parts, which can be as large, and isn't given as a value. In our tests on two oxides, with parallel spins, it was 0.9 and 2.9 times the measured one.", "The isomer shift is against Ru metal, from the density at the nucleus by a straight line that is fitted to the measured shifts of 11 sites. Four of those are complex ions, which we calculated in salts of our own choice. We haven't compared this nucleus's calculated couplings with measured ones.", "The gradients are those of the magnetic state, whose order, uneven filling of the orbitals or slight distortion can give a site a gradient or an asymmetry that the structure's symmetry forbids.", "Where the asymmetry is near 1, the signs and Vzz's axis say little.", "The remaining notes are on the crystal's structure and ground state.", "r²SCAN puts the magnetic metals Cr, Fe and Co too low in energy beside many of their compounds, so one that has been made can seem unstable, most of all where that element is among its competing phases.", "r²SCAN can give a metal moments that are too large, or that the real one lacks, and can choose the wrong order."], "values": {"sites": {"Ru": {"isomer_shift_mm_per_s": 0.04, "quadrupole_coupling_mm_per_s": 0.24, "Vzz_1e21_V_per_m2": 3.08, "asymmetry": 0.95, "Vzz_axis": "along a", "contact_hyperfine_field_T": null}}}, "structure": {"cell": {"a": 3.545, "b": 3.793, "c": 3.779}, "sites": [["V", "1a", 0, 0, 0], ["Co", "1g", 0, 0.5, 0.5], ["Ru", "1f", 0.5, 0.5, 0], ["Rh", "1d", 0.5, 0, 0.5]], "relaxed_in": "r²SCAN", "starting_structure": "a calculated one from the Alexandria database"}, "ground_state": {"method": "r²SCAN", "program": "dft", "energy_above_hull_meV_per_atom": 81, "magnetic_order": "antiferromagnetic"}, "notes_on_the_results": {"notes": ["At Ru the calculation gives a contact hyperfine field of size 11.3 T.", "By Löwdin's projections, Ru's d orbitals hold 7.37 electrons, and dxy + dx²−y² − (dxz + dyz)/2 − dz² is −0.05, with z along the axis of Vzz. These counts move charge from anions to cations, so they compare only between sites with like neighbours, and to about 0.03 electron. A positive imbalance makes Vzz more positive, but uneven p orbitals, which aren't counted, often outweigh it."]}, "run_times": {"this_property": ["r²SCAN single point with electric field gradients, 2 runs (8 atoms, spin-polarised): 43 s (1,728 k-points) and 89 s (3,808 k-points) on 16 vCPUs (AMD EPYC).", "r²SCAN single point (8 atoms, 2,028 k-points, spin-polarised): 57 s on 16 vCPUs (AMD EPYC).", "Together these used 50 vCPU-minutes."]}}